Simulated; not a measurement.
{"formula": "CsNdNb2O7", "space_group": "P4/mmm", "property": "effective masses", "method": {"name": "r²SCAN without spin–orbit coupling or phonons, as the bare bands' conductivity masses, averaged over each edge's carriers at 300 K", "program": "Our DFT code and BoltzTraP2 26.3.1", "known_error": "We have no test with 4f electrons in the core, and in our tests against HSE06 with spin–orbit coupling, r²SCAN's mean masses were 8% off for the electrons of 12 semiconductors and 13% off for the holes of nine, which were mostly too light."}, "notes": ["A carrier's mass is the harmonic mean over directions.", "The distance to the next band is the least at one k-point, among the states within 0.1 eV of the edge.", "Real 4f levels, which are left out, can lie within the gap, and then take the place of a band edge.", "Values are capped at 50 mₑ. A heavier mass is only rough, and the interpolation's noise can make it far too light.", "The remaining notes are on the crystal's structure and ground state.", "Nd is calculated as trivalent, with its 4f electrons held in the core, so their moment and levels are left out. Its PAW file is pslibrary's, regenerated with an added f projector that was set by agreement with VASP.", "The gap in r²SCAN is typically 20 to 30% too narrow, by our tests."], "structure": {"cell": {"a": 3.888, "c": 11.32}, "sites": [["Cs", "1a", 0, 0, 0], ["Nd", "1b", 0, 0, 0.5], ["Nb", "2h", 0.5, 0.5, 0.3025], ["O", "1d", 0.5, 0.5, 0.5], ["O", "2h", 0.5, 0.5, 0.1456], ["O", "4i", 0, 0.5, 0.3408]], "relaxed_in": "r²SCAN", "starting_structure": "a calculated one from the Open Quantum Materials Database"}, "values": {"electron_mass_mₑ": 0.53, "electron_masses_by_direction_mₑ": {"in the ab plane": 0.35, "along c": "over 50"}, "electron_density_of_states_mass_mₑ": 1.2, "effective_density_of_conduction_states_at_300_K_per_cm3": 3.3e+19, "conduction_bottom_at": "Γ", "distance_to_the_next_conduction_band_eV": 0.11, "hole_mass_mₑ": 2.7, "hole_masses_by_direction_mₑ": {"in the ab plane": 1.8, "along c": "over 50"}, "hole_density_of_states_mass_mₑ": 5.2, "effective_density_of_valence_states_at_300_K_per_cm3": 3e+20, "valence_top_at": "M", "distance_to_the_next_valence_band_eV": 0.0}, "ground_state": {"method": "r²SCAN", "program": "our DFT code", "energy_above_hull_meV_per_atom": 42, "magnetic_order_without_4f_moments": "none"}, "notes_on_the_results": {"notes": ["Electrons, whose edge lies at Γ: 0.35 mₑ in the ab plane and over 35000 along c, with a harmonic mean of 0.53. Their density-of-states mass, with all bands and valleys, is 1.21 mₑ. At the edge's own wavevector, the next band lies 0.13 eV higher. Among the states within 0.1 eV of the edge, that vertical distance falls to about 0.11 eV.", "Holes, whose edge lies at M: 1.83 mₑ in the ab plane and 150 along c, with a harmonic mean of 2.72. Their density-of-states mass, with all bands and valleys, is 5.25 mₑ. Two bands meet at the edge, to within 5 meV.", "The remaining notes are on the crystal's structure and ground state.", "Another structure of this formula, a measured one (COD 1532290) in space group Pmc2_1, lies 29 meV per atom below the crystal."]}, "run_times": {"this_property": ["Our DFT code, r²SCAN single point with band energies, 2 runs (11 atoms, 50 k-points): 9 s (bands at 2 k-points) and 15 s (bands at 44 k-points) on 4 vCPUs (AMD EPYC).", "Our DFT code, r²SCAN single point with band energies, 5 runs (11 atoms, 50 k-points): from 8 s (bands at 173 k-points) to 16 s (bands at 320 k-points) on 16 vCPUs (AMD EPYC), summing to 55 s.", "BoltzTraP2, band interpolation and Boltzmann transport (11 atoms, 5 bands, 520 irreducible k-points): 21 s on 4 vCPUs (AMD EPYC).", "Together these used 18 vCPU-minutes."]}}